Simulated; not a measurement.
{"formula": "Zr3TiSb4", "space_group": "R3", "property": "plasma frequency and Fermi velocity", "method": {"name": "r²SCAN", "program": "The DFT code and BoltzTraP2 26.3.1", "known_error": "In our tests on 28 metals, its plasma frequencies missed the measured ones by 13% in the median and were mostly too high, most of all in the magnets Fe and FeSn, at 1.7 and 2.6 times the measured."}, "notes": ["BoltzTraP2 interpolated the bands from 586 irreducible k-points. The sums over the Fermi surface are at 300 K, without spin–orbit coupling. The plasma frequency is Drude's, unscreened. All electrons are taken to have one mean free path λ, which isn't calculated. Correlations that make electrons heavier are left out."], "structure": {"cell": {"a": 7.951, "c": 9.691}, "sites": [["Zr", "9b", 0.0245, 0.7619, 0], ["Ti", "3a", 0, 0, 0.5218], ["Sb", "3a", 0, 0, 0.227], ["Sb", "9b", 0.1056, 0.3935, 0.4319]], "relaxed_in": "r²SCAN", "starting_structure": "a calculated one from the Open Quantum Materials Database"}, "values": {"plasma_frequency_eV": 3.6, "rms_fermi_velocity_1e5_m_per_s": 4.85, "resistivity_times_mean_free_path_1e-16_ohm_m2": 19.2, "lowest_plasma_frequency_eV": 3.58, "highest_plasma_frequency_eV": 3.62, "resistivity_times_mean_free_path_along_best_axis_1e-16_ohm_m2": 19.1, "resistivity_times_mean_free_path_along_worst_axis_1e-16_ohm_m2": 19.3}, "ground_state": {"method": "r²SCAN", "program": "dft", "energy_above_hull_meV_per_atom": 34, "magnetic_order": "none"}, "notes_on_the_results": {"notes": ["The plasma frequency is 3.58 eV in the ab plane and 3.62 along c, with a root mean square of 3.60. On their own k-mesh, these sums have 0.46 states per eV and atom at the Fermi level.", "The resistivity times λ is 19.3 × 10⁻¹⁶ Ω m² in the ab plane and 19.1 along c, with a harmonic mean of 19.2."]}, "run_times": {"this_property": ["r²SCAN single point with band energies (8 atoms, 250 k-points, bands at 78 k-points): 26 s on 4 vCPUs (AMD EPYC).", "r²SCAN single point with band energies, 4 runs (8 atoms, 250 k-points): from 14 s (bands at 232 k-points) to 24 s (bands at 586 k-points) on 16 vCPUs (AMD EPYC), summing to 83 s.", "BoltzTraP2, band interpolation and Boltzmann transport, 3 runs (8 atoms, 4 bands): from 4 s (78 irreducible k-points) to 6 s (586 irreducible k-points) on 4 vCPUs (AMD EPYC), summing to 14 s.", "Together these used 25 vCPU-minutes."]}}